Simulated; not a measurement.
{"formula": "La2YGa", "space_group": "Cmcm", "property": "electric field gradients and quadrupole couplings", "method": {"name": "r²SCAN", "program": "dft", "known_error": "In our tests on 74 crystals, none a known magnet or with a U, 83 quadrupole couplings lay typically 10% from the measured ones, but small ones can be far off, and in four salts with nearly degenerate d orbitals Fe's Mössbauer splittings were mostly 1.6 to 3 times too large."}, "notes": ["The gradients are for atoms at rest. Vzz is the tensor's principal value of largest size. A coupling is the size of eQVzz/h, for the isotope's tabulated quadrupole moment Q (Stone, IAEA, INDC(NDS)-0833, 2021).", "The gradients are those of the magnetic state, whose order, uneven filling of the orbitals or slight distortion can give a site a gradient or an asymmetry that the structure's symmetry forbids. Where it makes a site's atoms differ, the largest is given. An NQR line leaves out the hyperfine field of that order, which would split it.", "The remaining notes are on the crystal's structure and ground state.", "r²SCAN can give a metal moments that are too large, or that the real one lacks, and can choose the wrong order."], "caution": "Some of these results are doubtful; see the notes after them.", "structure": {"cell": {"a": 4.291, "b": 12.515, "c": 9.583}, "sites": [["La", "8f", 0, 0.1414, 0.0649], ["Y", "4c", 0, 0.4265, 0.25], ["Ga", "4c", 0, 0.7623, 0.25]], "relaxed_in": "r²SCAN", "starting_structure": "a calculated one from the Alexandria database"}, "values": {"sites": {"La": {"Vzz_1e21_V_per_m2": 9.96, "asymmetry": 0.54, "isotope": "139La", "quadrupole_coupling_size_MHz": 49.6, "highest_NQR_line_MHz": 10.3}, "Y": {"Vzz_1e21_V_per_m2": 7.31, "asymmetry": 0.01}, "Ga": {"Vzz_1e21_V_per_m2": 4.37, "asymmetry": 0.91, "Vzz_axis": "along b", "isotope": "69Ga", "quadrupole_coupling_size_MHz": 18.1, "highest_NQR_line_MHz": 10.2}}}, "ground_state": {"method": "r²SCAN", "program": "dft", "energy_above_hull_meV_per_atom": 77, "magnetic_order": "ferromagnetic", "kind_of_order_is_decided_in_this_method": false}, "notes_on_the_results": {"notes": ["By Löwdin's projections, Ga's p orbital along the axis of Vzz holds 0.84 electrons, and the two across it 0.83 each on average. These counts move charge from anions to cations, so they compare only between sites with like neighbours, and to about 0.03 electron. In our tests an imbalance of under 0.2 electron followed the gradient poorly.", "At La and Y, a coarser mesh of k-points may change the gradient by up to a quarter, or by 0.04 × 10²¹ V/m² where it is small.", "Where the asymmetry is near 1, Vzz's sign and axis say little."]}, "run_times": {"this_property": ["r²SCAN single point with electric field gradients, 2 runs (8 atoms, spin-polarised): 61 s (750 k-points) and 2.0 min (1,600 k-points) on 16 vCPUs (AMD EPYC).", "r²SCAN single point (8 atoms, 400 k-points, spin-polarised): 66 s on 16 vCPUs (Intel Xeon).", "Together these used 65 vCPU-minutes."]}}